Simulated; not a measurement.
{"property": "adsorption energy", "adsorbate": "BH3", "adsorbate_name": "borane", "adsorbate_formula": "H3B", "surface": "bare Ir(111)", "series": ["Adsorption of compounds of B on bare Ir(111), changing the ligands", "Adsorption of the compounds MH3 on bare Ir(111), changing the central atom M", "Adsorption of BH3 on the close-packed faces of bare metals, changing the metal"], "definition": "The energy of the slab with one adsorbate, less those of the relaxed clean slab and the free adsorbate, so that a negative one means binding. It has no zero-point, thermal or spin–orbit term.", "method": "Plane-wave PAW DFT, with a dipole correction and Gaussian smearing of 0.2 eV, extrapolated to none. r²SCAN+rVV10 relaxed the slabs at a cutoff of 570 eV with a shifted 2×2 mesh, and their energies are single points with a shifted 3×3 mesh. rev-vdW-DF2, vdW-DF2 and RPBE each relaxed the lowest structure and its references again, with no search of its own (so a looser form may be lower in it) and with the slab scaled to its own lattice, at 510 eV (570 for vdW-DF2). The free adsorbate is in a box, at Γ with 0.01 eV of smearing. The DFT code's cutoffs are the middle of a smooth edge, and its single points have its search for lower electronic states. The slab's runs have no spin.", "slab": "The slab was cut from the bulk crystal, with 4 atomic layers. The lowest 2 are held at the bulk's places. Its cell has 64 Ir, and one adsorbate on one side, which is 0.98 per nm².", "search": "The learned potential PET-MAD with D3 and another learned potential proposed poses from 208 starts and 48 further moves. DFT took a few steps in 8 trials, and went on to relax 3. The search was for the whole molecule, and didn't look for its reactions, whose products may lie much lower. Starts were put in contact, so a barrier may lie between the gas and a structure here.", "known_errors": "Against 16 measured energies of NH₃ and small organic molecules on Cu, Ag, Au and Pt, r²SCAN+rVV10 failed our check. It missed them by 0.22 eV on average (31% of their mean), always binding too strongly, and changes between like cases by 0.22 eV (42%). The other methods' errors in the energies were 11% in rev-vdW-DF2, 34% in vdW-DF2 and 55% in RPBE (4 cases). None of those adsorbates had B. Against the RPA on its own structures, on Cu, Ru, Mo and TiN, r²SCAN+rVV10 bound molecules more strongly by 0.42 eV on average (44%, in 38 cases), and atoms and radicals by 0.45 eV (12%, in 17). rev-vdW-DF2 did so by 21% and 13%. In 70 random cases, two searches that were at least as thorough as this one differed by over 0.05 eV in five (by up to 1.2 eV, or about 50%), and in a sixth only one of them found a minimum with the molecule whole. So a lower structure is missed in a few per cent or more. In 25 cases, 1.3 to 2 times the area moved the energy by 0.02 eV on average (1%), and 0.19 at most. On ten metallic faces two more held layers moved CO's and O's energies by 0.06 eV on average (2%), and by 0.13 at most. ", "notes": ["The energies count from a single molecule, but its vapour can be largely dimers or larger clusters, from which it would bind less strongly."], "adsorption_energy_eV": {"r²SCAN+rVV10": -2.95, "rev-vdW-DF2": -2.62, "vdW-DF2": -1.38, "RPBE": -2.09}, "the_same_from_half_of_B2H6_eV": {"r²SCAN+rVV10": -1.88, "rev-vdW-DF2": -1.6}, "lower_product_from_another_start": {"about": "So in r²SCAN+rVV10 the whole adsorbate is at best metastable. The barrier to this wasn't calculated and may be high, and other products may lie lower.", "binding": "It is split into BH (bonded to the surface's Ir) and 2 × H (bonded to the surface's Ir). Within the adsorbate 2 B–H bonds opened.", "energy_from_the_same_zero_eV": {"r²SCAN+rVV10": -3.41, "rev-vdW-DF2": -3.04}}, "log10_of_the_desorption_rate_per_s": {"about": "Only an estimate, which takes the binding energy for the barrier. Its prefactor of 1e15 per second is assumed, and could be off by two or three powers of ten. Each 0.1 eV of error in the energy is about another, and r²SCAN+rVV10 mostly binds too strongly, so the true rate is probably higher, and may lie outside the range. A reaction may come first.", "150 °C": {"r²SCAN+rVV10": -20, "range_over_the_functionals": [-20, -1]}, "300 °C": {"r²SCAN+rVV10": -11, "range_over_the_functionals": [-11, 3]}}, "in_r²SCAN+rVV10": {"geometry": {"about": "A bond here is a distance within 0.4 Å of the sum of two covalent radii, or 0.3 Å with H.", "binding": "Its B is bonded to 3 Ir of the surface; 3 of its H are each bonded to 1 Ir of the surface.", "bonds_to_the_surface": {"adsorbate B (which had bonds to 3 H) to surface Ir": {"ang": [2.12, 2.12, 2.12], "bond_index_ICOBI": [0.43, 0.43, 0.43]}, "adsorbate H (which had bonds to 1 B) to surface Ir": {"ang": [1.8, 1.8, 1.81], "bond_index_ICOBI": [0.2, 0.2, 0.19]}}, "height_of_its_lowest_B_over_the_outermost_Ir_ang": 1.44, "its_most_changed_bonds_free_and_adsorbed_ang": {"B–H": [[1.19, 1.342], [1.191, 1.341], [1.19, 1.335]]}, "angles_free_and_adsorbed_deg": {"at its bonded B": [[120.0, 120.0, 120.0], [110.6, 111.4, 111.4]]}, "largest_move_in_the_slab_but_for_H_ang": {"Ir": 0.11}, "shortest_distance_to_its_periodic_images_ang": 8.63}, "parts_of_the_energy_eV": {"straining_the_slab": 0.25, "straining_the_adsorbate": 1.37, "joining_the_two_in_those_shapes": -4.57}, "rVV10's_term_within_the_whole_eV": -0.23, "bader_charges_e": {"net_on_the_adsorbate's_atoms": 0.03, "at_its_closest_bonds_before_and_after": {"adsorbate B (which had bonds to 3 H)": [1.93, 1.13], "adsorbate H (which had bonds to 1 B)": [-0.65, -0.36], "surface Ir": [-0.07, -0.04]}}, "dipole_of_the_free_adsorbate_debye": 0.0, "work_function_clean_and_covered_eV": [5.63, 5.28], "d_band_centre_of_the_clean_site_from_the_fermi_level_eV": {"Ir": -2.32}, "vibrations": {"about": "Harmonic and unscaled. The slab is fixed. Modes against the surface are rough, and those under 100 cm⁻¹ aren't listed.", "free_per_cm": [2690, 2689, 2552, 1195, 1195, 1156], "adsorbed_per_cm": [1837, 1822, 1772, 1182, 806, 796, 630, 584, 569, 491, 432, 432], "change_of_zero_point_energy_on_adsorption_eV": -0.01}, "other_relaxed_structures": [{"binding": "Its B is bonded to 3 Ir of the surface; 3 of its H are each bonded to 1 Ir of the surface.", "closest_bonds": ["adsorbate B (which had bonds to 3 H) to surface Ir, 2.14 Å", "adsorbate B (which had bonds to 3 H) to surface Ir, 2.14 Å"], "energy_from_the_same_zero_eV": -2.92}], "structure": {"about": "In Å, from the slab's nearest atom, with z along the outward normal.", "cell_ang": [[10.844, 0.0, 0.0], [-5.422, 9.391, 0.0], [0.0, 0.0, 24.0]], "adsorbate": ["B 0.01 -1.62 1.36", "H 0.00 -0.34 1.76", "H -1.11 -2.25 1.77", "H 1.10 -2.25 1.78"], "nearest_atoms_of_the_slab": ["Ir 0.00 0.00 0.00", "Ir -1.40 -2.42 0.00", "Ir 1.41 -2.43 0.00", "Ir -2.75 -0.03 -0.10", "Ir 2.75 -0.03 -0.10", "Ir 0.00 -4.79 -0.10", "Ir -1.36 2.31 -0.09", "Ir 1.36 2.31 -0.09", "Ir -4.08 -2.41 -0.09", "Ir -2.72 -4.76 -0.09", "Ir 2.72 -4.76 -0.09", "Ir 4.08 -2.40 -0.09", "Ir 0.00 -1.62 -2.27"]}}, "as_the_other_functionals_relaxed_it": {"rev-vdW-DF2": {"lattice_longer_by_percent": 0.6, "bond_from_its_B_to_Ir_ang": 2.14}, "vdW-DF2": {"lattice_longer_by_percent": 4.0, "bond_from_its_B_to_Ir_ang": 2.21}, "RPBE": {"lattice_longer_by_percent": 1.4, "bond_from_its_B_to_Ir_ang": 2.15}}, "orbital_levels_from_the_vacuum_eV": {"about": "An empty level within 1.2 eV of the vacuum is left out.", "r²SCAN+rVV10": {"free_adsorbate": {"highest_filled": -8.79, "lowest_empty": -2.52}}}, "runs_below": "They are those on the slab with its adsorbate, and any that ran out of memory. The references' had like inputs, and are left out with their warnings. The first steps were stopped after six on purpose, which the DFT code can call a failure.", "run_times": ["relaxations with a learned potential, and not DFT (68 atoms): 12 s on one shared H100.", "search for poses with the learned potential PET-MAD-S 1.6.0 and D3 (68 atoms): 559 s on 16 vCPUs (AMD EPYC).", "r²SCAN+rVV10 first steps from several poses in the DFT code, 3 runs (68 atoms): 463 to 564 s each on 8 vCPUs (AMD EPYC, Intel Xeon).", "r²SCAN+rVV10 relaxation (68 atoms): 329 s on 8 vCPUs (Intel Xeon).", "r²SCAN+rVV10 forces at displaced structures, for vibrations, in the DFT code (68 atoms): 2,089 s on 8 vCPUs (Intel Xeon).", "r²SCAN+rVV10 single point, 3 runs (68 atoms): 288 to 1,329 s each on 8 vCPUs (AMD EPYC, Intel Xeon).", "rev-vdW-DF2 relaxation, 2 runs (68 atoms): 93 to 263 s each on 8 vCPUs (AMD EPYC, Intel Xeon).", "rev-vdW-DF2 single point, 2 runs (68 atoms): 76 to 77 s each on 8 vCPUs (AMD EPYC).", "vdW-DF2 relaxation, 2 runs (68 atoms): 177 to 625 s each on 8 vCPUs (Intel Xeon).", "vdW-DF2 single point, 2 runs (68 atoms): 103 to 123 s each on 8 vCPUs (AMD EPYC).", "RPBE relaxation, 2 runs (68 atoms): 93 to 150 s each on 8 vCPUs (AMD EPYC, Intel Xeon).", "RPBE single point, 2 runs (68 atoms): 82 to 124 s each on 8 vCPUs (AMD EPYC)."]}